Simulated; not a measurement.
{"formula": "NaLi3SiO4", "space_group": "I4_1/a", "property": "point defect", "of": {"defect": "O vacancy", "site": ["O", "16f", 0.0951, 0.4138, 0.453]}, "method": {"name": "r²SCAN supercell at one k-point, searched from several starting structures in PBEsol, corrected for its size, and set against HSE06's band edges", "program": "VASP 6.6.1, with our DFT code for the band edges and the permittivity, and pydefect 0.10.1 for the correction", "known_error": "Seven anion vacancies' levels were 0.6 eV from measured ones on average; formation energies were 0.5 eV off for Schottky and Frenkel pairs, nearly all in halides, and a like calculation of neutral oxygen vacancies was 0.8 eV off."}, "notes": ["The remaining notes are on the crystal's structure and ground state.", "The gap in r²SCAN is typically 20 to 30% too narrow, by our tests."], "caution": "Some of these results are doubtful; see the notes after them.", "values": {"host_band_gap_eV": 6.47, "stable_charges": [2, 0], "further_charges_may_be_stable": true, "transition_levels": [{"charges": "+2/0", "above_valence_band_eV": 3.56, "below_conduction_band_eV": 2.91}], "formation_energy_with_fermi_level_at_valence_band_top_eV": {"+2": -6.14, "+1": -2.21, "0": 0.98}, "formation_energy_with_fermi_level_in_mid_gap_eV": 0.33, "growth_for_these_energies": {"favours_the_defect": "most", "chemical_potentials_from_elements_at_0_K_eV": {"O": -5.35}, "in_equilibrium_with": ["elemental Na", "solid Li₄SiO₄ from the Materials Project", "solid NaSi from the Materials Project"]}, "opposite_growth": {"chemical_potentials_from_elements_at_0_K_eV": {"O": -1.1}, "in_equilibrium_with": ["O₂ gas at 1000 K and 1 bar"], "adds_to_formation_energy_eV": 4.25}, "capture_of_a_carrier": {"charge_before": 1, "captures": "electron", "zero_phonon_line_eV": 3.29, "relaxation_energy_eV": 1.5, "mean_phonon_energy_meV": 71, "huang_rhys_factor": 21.2, "classical_barrier_to_nonradiative_capture_eV": 0.54, "emission_peak_if_radiative_eV": 1.79, "emission_width_at_300_K_eV": 0.82}}, "structure": {"origin_choice": 2, "cell": {"a": 10.731, "c": 12.571}, "sites": [["Na", "16f", 0.2214, 0.0136, 0.4046], ["Li", "16f", 0.0003, 0.385, 0.3212], ["Li", "16f", 0.0201, 0.092, 0.056], ["Li", "16f", 0.03, 0.0895, 0.5632], ["Si", "16f", 0.0383, 0.0691, 0.8054], ["O", "16f", 0.0397, 0.3982, 0.9138], ["O", "16f", 0.0519, 0.4234, 0.7009], ["O", "16f", 0.0829, 0.4235, 0.1834], ["O", "16f", 0.0951, 0.4138, 0.453]], "relaxed_in": "r²SCAN", "starting_structure": "a measured one from the Crystallography Open Database"}, "ground_state": {"method": "r²SCAN", "program": "our DFT code", "energy_above_hull_meV_per_atom": 0, "magnetic_order": "none"}, "notes_on_the_results": {"notes": ["Charges from +2 to 0 were calculated, in a supercell of 72 atoms whose images lie 9.9 Å apart. There, at one mean-value k-point, away from Γ, VASP relaxed about 15 defect structures with PBEsol, and then, with r²SCAN, the best at each charge that the defect held. A relaxation stops, often at its first step in the second functional, once it is predicted to gain under 4 meV more in the first or 8 meV in the second, and that gain is counted. One that runs out of steps may have up to 50 meV left. The size correction (after Kumagai and Oba) uses a static permittivity of 7.4 to 8.1 by axis. Of three sites it is on the one that is lowest at a charge of +2, by 0.03 and 0.19 eV in PBEsol. Its other charges were started only there, and on another site its levels may differ. Of the four sites that O has, only three were calculated.", "Aligned by the mean electrostatic potential, HSE06's valence-band top lies 0.82 eV below r²SCAN's, and its conduction-band bottom 0.20 eV above r²SCAN's, whose gap is 5.46 eV with the supercell's settings. Unless it is said below, a deep level stays put while those edges move, so its depth changes by that edge's shift.", "The level (+2/0) takes more than one electron at once (negative U), and there the charge +1 lies 0.38 eV higher.", "At a charge of +2, one O atom nearby moves 2.5 Å, to lie between two empty sites, and then has 1 Si at 1.62 Å and 3 Li at 1.87 to 1.94 Å, while one other O atom moves 2.4 Å towards the site. At a charge of 0, its nearest Si (at first 1.63 Å away) moves about 0.15 Å inwards, and its 2 nearest Li (at first 1.93 to 1.97 Å away) move about 0.05 Å outwards.", "At a charge of +1 the defect can capture an electron from the conduction-band bottom, which frees 3.29 eV. The atoms then move, by 1.8 amu^½ Å in mass-weighted distance, and give 1.50 eV to phonons, so the emission peaks at 1.79 eV. Of that relaxation, 0.59 eV is the correction for the cell's size, mostly for the ions' polarisation beyond it. The motion and its forces are only those within the cell. By the forces that set off that motion, the phonons' mean energy is 71 meV, and so the Huang–Rhys factor is 21. That makes the band 0.77 eV wide at half its height in the cold, and 0.82 eV at 300 K. The two states' parabolas cross 0.54 eV up, which is the classical barrier to capture without light. Any error in HSE06's gap passes into these energies. This capture is at the level (+1/0), 3.19 eV above the valence-band top and 3.29 eV below the conduction-band bottom. That isn't among the levels above, since the state at a charge of +1 misses being stable by 0.38 eV where it comes nearest. In that state, with one unpaired electron and 83% of the atoms' spin on one Si and three O, its nearest Si (at first 1.63 Å away) moves by under 0.05 Å on average, and its 2 nearest Li (at first 1.93 to 1.97 Å away) move about 0.15 Å outwards. Stiff modes rule the phonons' mean energy, so the Huang–Rhys factor is a lower bound. In our tests in GaN, this method's emission peaks were 0.15 to 0.9 eV too low.", "No run was made at a negative charge, since the search stops where PBEsol shows no level of the defect's own for more electrons, so such a state isn't ruled out.", "Where this defect's charge is +2, an atom has left its site, or a carrier lies some way off, so the defect has no clear centre. The size correction's point charge is then put at whichever of several places, among the defect's parts, makes the correction largest. One point charge describes so extended a defect only roughly, so that energy and its levels are less sure.", "O₂ is taken as no richer than at 1000 K and 1 bar, and all else is at 0 K. With the Fermi level less than 3.07 eV above the valence-band top its energy is below zero, so it would form until it had pushed the Fermi level back.", "Only the nearest neighbours are listed, so longer bonds may be left out. HSE06 often makes so wide a gap too narrow, by a few tenths of an eV or, in the widest, by over 2 eV, so levels may lie further from one edge or both than is given, and one just inside the true gap may be missed. The edges' error also passes into the formation energies of charged states, and of those with a shallow or localised carrier.", "At +2 the search also started with the cation that has lost its O bonded to another anion nearby. The sites were compared without such starts, which only the reported one had. Where that left a charge with several likely forms, r²SCAN relaxed each, and chose among them. A lower form that none of the starts leads to isn't ruled out."]}, "run_times": {"this_property": ["Our DFT code, r²SCAN single point (72 atoms, 16 k-points): 7 s on 16 vCPUs (AMD EPYC).", "Our DFT code, HSE06 single point with band energies (72 atoms, 2×2×2 k-mesh, bands at 2 k-points): 4.9 min on 16 vCPUs (AMD EPYC).", "Our DFT code, r²SCAN single point with band energies (72 atoms, 3×3×3 k-mesh, bands at 4 k-points): 11 s on 16 vCPUs (AMD EPYC).", "Our DFT code, r²SCAN DFPT Γ-point phonons, permittivity and Born charges with their ground state (72 atoms, 16 k-points, further k-points of its own for the field's response): 4.5 min on 16 vCPUs (AMD EPYC).", "pydefect, finite-size charge corrections, 16 runs: 2 to 4 s each on 4 vCPUs, summing to 47 s.", "Its runs, timed or not, include those on the perfect crystal, and any on an element, but not those behind its hull of competing phases."]}}